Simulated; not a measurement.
{"step": "PH* → H* + P*", "face": "hexagonal MoSi₂(10-11)", "about": "Part of a network of reactions for the thermal atomic layer deposition of MoSi2 on itself. The slab was cut from the crystal at rev-vdW-DF2's lattice (a = 4.612, c = 6.600 Å), and is 6.8 Å thick, with its lowest 45% of atoms held and Si outermost. In rev-vdW-DF2 it had the lowest surface energy, by only 0.7%, of 24 endings of 6 low-index faces that aren't polar, each in its smallest cell, at chemical potentials midway between those of the film's equilibria with its two neighbouring solids. In rev-vdW-DF2's tests of this slab with Cl, CO and an adatom, a finer k-mesh than the energies' moved an energy of adsorption by up to 0.02 eV (1.5%), a wider cell (where the site was the same) by 0.02 eV (1.3%), and more held layers by 0.03 eV (2.0%), where the percentages are of those energies' mean size. The solid MoSi2 of a cycle's reactions is the usual form, against which this one's static energy is +0.028 eV an atom in rev-vdW-DF2. The film is taken to be this form of the crystal, though it may grow in another, or be amorphous.", "method": "Plane-wave PAW DFT in our DFT code. rev-vdW-DF2 made the structures and vibrations, from starts that learned potentials proposed, and r²SCAN+rVV10, optB88-vdW and RPBE are single points on those structures. optB88-vdW is close kin to rev-vdW-DF2, so their agreement shows little, and RPBE has no dispersion, so it binds large fragments too weakly. A star marks what is adsorbed. Each fragment is alone in its cell on a clean face, where a film that grows is crowded and rough. Energies are electronic, with no zero-point energy unless they say so. The slab is Mo18Si42, with its lowest 27 atoms held, in a cell of 1.07 nm² by 22.5 Å, with a dipole correction. Its k-mesh is 2×2 shifted for structures and 3×3 for energies, which are extrapolated from a Gaussian smearing of 0.2 eV. Each energy had a search for lower electronic states. rev-vdW-DF2's also tested for a magnet, and the other methods have spin only where it found one. Wavenumbers are with the slab held still, so by the reduced mass the stretch of a bond to one of its atoms is too low, by up to about half where that atom is much the lighter. Reactants and products are each at their lowest found, and apart, from runs that aren't among those timed here. Atoms count as bonded within 1.22 times the sum of their covalent radii plus 0.1 Å, and hollows of different stacking aren't told apart.", "search": "The learned potential PET-MAD began 18 scans and 40 guesses with the bonds half made, and refined the lowest, which it also tried at 24 other places. Another learned potential climbed from 32 copies of the lowest tops. DFT tried 1 of the lowest paths, and a lower one may exist. Moves between sites and conformers are taken to be faster than the step. One calculator jumped between all these structures, which is the likely cause of any warning on its trajectory's energy.", "known_errors": ["Against 15 barriers of small molecules on Ru, Rh, Ir and NiAl, derived from measurements (three are those of functionals that match molecular beams, one of them RPBE), the mean absolute error was 0.41 eV (46% of the mean size) in rev-vdW-DF2, 0.50 (55%) in r²SCAN+rVV10, 0.35 (39%) in optB88-vdW and 0.16 (18%) in RPBE. On average rev-vdW-DF2 put the 7 from the gas 0.56 eV (77%) too low, the 5 splittings on the surface 0.29 eV (31%) too low and the 3 recombinations 0.28 eV (22%) too high. In rev-vdW-DF2, 29 differences between them of over 0.2 eV (0.87 on average) were 58% off, and 86% had the right sign. So rev-vdW-DF2 missed our pass mark (0.2 eV and 25%, with differences under 50% off and 85% right in sign). RPBE met it. Trends between faces are barely tested. No measured case had a halogen, a precursor or a large ligand, or was on Mo or a silicide.", "A random 162 steps were searched again on PET-MAD alone, about three times as hard and from another seed. In rev-vdW-DF2 its top was over 0.1 eV lower (about 14% of a typical barrier) in 24, and that much higher in 11. Only 10 of the lower ones were converged saddles that lead to the products, and those were at most 0.5 eV lower.", "As a test of the program alone, VASP made r²SCAN+rVV10 single points on the same structures for 1099 steps of smaller fragments without spin. Its barriers differed from our DFT code's by a mean 0.004 eV (0.6% of their mean size), and by at most 0.03."], "outcome": "The top is a saddle that was converged on DFT's forces, with a negative curvature along its mode. DFT relaxations from its two sides gave the structures before and after it. Those could stop at 0.05 eV/Å, so either may be a shelf and no true minimum.", "top_above_the_reactants_eV": {"rev-vdW-DF2": 0.02, "r²SCAN+rVV10": -0.04, "optB88-vdW": -0.02, "RPBE": -0.04, "range": "0.06 eV, of values near zero (0.06 eV without RPBE)"}, "reaction_energy_eV": {"rev-vdW-DF2": -0.69, "r²SCAN+rVV10": -0.86, "optB88-vdW": -0.69, "RPBE": -0.69, "range": "0.17 eV, 23% of their mean size (0.17 eV without RPBE)", "signs": "agree"}, "rates": {"about": "By transition-state theory, at kT/h over the highest in free energy of the top and the two sides, with no tunnelling, diffusion or count of equivalent paths. Where two fragments meet, a constant is per site, and is to be multiplied by both coverages. The adsorbate's atoms vibrate harmonically on a rigid slab, with imaginary modes and those under 50 cm⁻¹ raised to that, which understates the entropy of what is loosely bound.", "°C": [200, 300, 400], "forward": "In every method its free energy only falls, so it's at the theory's ceiling of kT/h, about 1e13 per s.", "backward": {"rev-vdW-DF2_zero_point_change_to_the_top_eV": -0.05, "rev-vdW-DF2_prefactor_over_the_top_at_300_°C_per_s": "5.3e+12", "log10_rate_constant_per_s": {"rev-vdW-DF2": [5.2, 6.7, 7.7], "r²SCAN+rVV10": [3.4, 5.2, 6.4], "optB88-vdW": [5.2, 6.7, 7.7], "RPBE": [5.3, 6.7, 7.7], "range": [1.9, 1.5, 1.3], "range_without_RPBE": [1.8, 1.5, 1.3]}}}, "in_rev-vdW-DF2": {"apart": {"PH*": "P to 2 Mo and 2 Si", "H*": "H to 1 Mo and 1 Si", "P*": "P to 1 Mo and 4 Si"}, "along_the_path": {"before": {"eV_against_the_top_on_the_structures_mesh": -0.01, "parting_P1–H2_Å": 1.56, "bonded": "P to 1 Mo and 2 Si; H to 1 Mo"}, "top": {"eV_against_the_top_on_the_structures_mesh": 0.0, "parting_P1–H2_Å": 1.69, "bonded": "P to 1 Mo and 2 Si; H to 1 Mo"}, "after": {"eV_against_the_top_on_the_structures_mesh": -0.36, "parting_P1–H2_Å": 2.49, "bonded": "P to 1 Mo and 2 Si; H to 1 Mo and 1 Si"}}, "at_the_top": {"bonds_to_the_slab_Å": {"P1–Si(s)": [2.29, 2.29], "P1–Mo(s)": [2.63], "H2–Mo(s)": [1.94]}, "own_bonds_Å": {"P1–H2": 1.69}, "bader_charge_e": -0.9, "bader_charges_e": {"P1": -0.72, "H2": -0.18}, "work_function_eV": {"clean": 5.07, "with_it": 4.98}, "d_band_centre_of_the_bonded_atoms_when_clean_eV": -0.1, "largest_move_of_a_slab_atom_Å": 0.27, "wavenumbers_cm-1": "345i 261 285 369 575 1214", "structure_Å": "P1 0.00 0.00 1.11; H2 -1.49 -0.67 0.67; Mo(s) -1.20 -0.32 -1.21; Si(s) 1.28 -0.96 -0.53; Si(s) 0.00 2.07 0.11"}}, "notes": ["In r²SCAN+rVV10, RPBE the top lies below the reactants or the products, so the barrier is only the rise to the higher of those."], "run_times": ["a search for a fragment's poses with the learned potential PET-MAD (62 atoms): 77 s on 16 vCPUs (AMD EPYC).", "a search for a step's saddles with the learned potential PET-MAD (62 atoms): 312 s on 16 vCPUs (AMD EPYC).", "rev-vdW-DF2 search for a saddle and its ends in our DFT code, with the learned potential PET-MAD choosing the steps (62 atoms): 135 s on 16 vCPUs (AMD EPYC).", "rev-vdW-DF2 relaxation of a slab in our DFT code (60 atoms): 35 s on 16 vCPUs (Intel Xeon).", "rev-vdW-DF2 single point on a slab in our DFT code, with a search for lower electronic states, 3 runs (60 to 62 atoms): 17 to 247 s each on 16 vCPUs (AMD EPYC, Intel Xeon).", "r²SCAN+rVV10 single point on a slab in our DFT code, with a search for lower electronic states, 2 runs (60 to 62 atoms): 61 to 65 s each on 16 vCPUs (AMD EPYC).", "optB88-vdW single point on a slab in our DFT code, with a search for lower electronic states, 2 runs (60 to 62 atoms): 40 to 101 s each on 16 vCPUs (Intel Xeon).", "RPBE single point on a slab in our DFT code, with a search for lower electronic states, 2 runs (60 to 62 atoms): 13 to 34 s each on 16 vCPUs (AMD EPYC, Intel Xeon).", "searches for saddles and their ends with a learned potential, and not DFT (62 atoms): 17 s on one shared H100.", "rev-vdW-DF2 force constants of an adsorbate by finite differences in our DFT code (62 atoms): 160 s on 16 vCPUs (Intel Xeon)."]}